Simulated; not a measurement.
{"formula": "Ca2Cu5Zn12", "space_group": "R-3m", "property": "plasma frequency and Fermi velocity", "method": {"name": "r²SCAN", "program": "The DFT code and BoltzTraP2 26.3.1", "known_error": "In our tests on 28 metals, its plasma frequencies missed the measured ones by 13% in the median and were mostly too high, most of all in the magnets Fe and FeSn, at 1.7 and 2.6 times the measured."}, "notes": ["BoltzTraP2 interpolated the bands from 4879 irreducible k-points. The sums over the Fermi surface are at 300 K, without spin–orbit coupling. The plasma frequency is Drude's, unscreened. All electrons are taken to have one mean free path λ, which isn't calculated. Correlations that make electrons heavier are left out."], "values": {"plasma_frequency_eV": 4.65, "rms_fermi_velocity_1e5_m_per_s": 6.33, "resistivity_times_mean_free_path_1e-16_ohm_m2": 15.7, "lowest_plasma_frequency_eV": 4.64, "highest_plasma_frequency_eV": 4.66, "resistivity_times_mean_free_path_along_best_axis_1e-16_ohm_m2": 15.3, "resistivity_times_mean_free_path_along_worst_axis_1e-16_ohm_m2": 16.5}, "structure": {"cell": {"a": 8.807, "c": 12.748}, "sites": [["Ca", "6c", 0, 0, 0.3401], ["Cu", "6c", 0, 0, 0.0997], ["Cu", "9d", 0.5, 0, 0.5], ["Zn", "18f", 0.2894, 0, 0], ["Zn", "18h", 0.1626, 0.8374, 0.1809]], "relaxed_in": "r²SCAN", "starting_structure": "a calculated one from the Alexandria database"}, "ground_state": {"method": "r²SCAN", "program": "dft", "energy_above_hull_meV_per_atom": 3, "magnetic_order": "none"}, "notes_on_the_results": {"notes": ["The plasma frequency is 4.64 eV in the ab plane and 4.66 along c, with a root mean square of 4.65. On their own k-mesh, these sums have 0.31 states per eV and atom at the Fermi level.", "The resistivity times λ is 15.3 × 10⁻¹⁶ Ω m² in the ab plane and 16.5 along c, with a harmonic mean of 15.7."]}, "run_times": {"this_property": ["r²SCAN single point with band energies, 16 runs (19 atoms, 175 k-points): from 11 s (bands at 44 k-points) to 2.8 min (bands at 976 k-points) on 16 vCPUs, summing to 18 min.", "BoltzTraP2, band interpolation and Boltzmann transport, 5 runs (19 atoms, 9 bands): from 4 s (44 irreducible k-points) to 23 s (1,794 irreducible k-points) on 4 vCPUs (AMD EPYC), summing to 46 s.", "BoltzTraP2, band interpolation and Boltzmann transport (19 atoms, 9 bands, 4,879 irreducible k-points): 2.0 min on 32 vCPUs (AMD EPYC).", "Together these used 6.0 vCPU-hours."]}}